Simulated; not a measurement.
{"formula": "MgW2O6", "space_group": "Pmn2_1", "property": "relaxed structure and formation energy", "method": {"name": "r²SCAN+U (U = 3 eV on W)", "program": "dft", "known_error": "On oxides and halides with a U in our tests, it missed measured formation enthalpies by 0.03 eV per atom and volumes by 1% on average. Its competing phases and elements may have used one too. Put on one zero, their energies agreed within 0.13 meV per atom in nine of ten, but about one magnetic run in fifty ended in another state."}, "notes": ["A learned potential took the relaxation's first steps, and DFT finished it. No distortion of lower symmetry was looked for, except any that an order of spins or orbitals brings, so the crystal may be unstable against one.", "The values with spin–orbit coupling rest on a further run, with no atom moved and the spins started along c. All the others leave it out.", "The hull is built from a list of measured and predicted phases of these elements, in the same method. Most of those were relaxed by a learned potential and then loosely by DFT, which in a few left the potential's cell as it was.", "The energies of the metals with a U, and of O₂, F₂ and Cl₂, each have a shift that is fitted to measured formation enthalpies.", "A label such as O1 counts that element's sites, in the structure's order.", "The formation energy is relative to hcp Mg, W's fitted energy and O₂'s fitted energy.", "Our list of phases has no other structure of this formula, so none was compared.", "The formation energy isn't corrected for spin–orbit coupling.", "The gap in r²SCAN+U may be too narrow, but a U on Mo or W can also open a gap in a crystal that is really a metal.", "The magnetic orders were compared without spin–orbit coupling, which is strong on W, and can change which is lowest.", "r²SCAN+U can choose the wrong magnetic order, or give one to a crystal that really has none.", "A U can give moments to a compound with one d electron that really has none, as it does the metal SrVO₃, and VO₂, whose ions really pair."], "caution": "Some of these results are doubtful; see the notes after them.", "values": {"formation_energy_eV_per_atom": -2.265, "energy_above_hull_meV_per_atom": 133, "band_gap_eV": 0.83, "gap_is_direct": false, "least_direct_gap_eV": 1.07, "density_g_per_cm3": 7.78, "volume_Å3_per_atom": 11.57, "magnetic_order": "antiferromagnetic", "kind_of_order_is_decided_in_this_method": true, "net_moment_μB_per_formula_unit": 0.0, "band_gap_with_spin_orbit_eV": 0.72, "dimensions_of_bonding": 3, "is_polar": true, "nearest_neighbours_Å": {"W–O": 1.86, "Mg–O": 2.03}, "neighbours": {"Mg": "8 O (6 at 2.03 to 2.19 and 2 at 2.79 Å) [1 more O at 3.16 Å]", "W": "6 O at 1.86 to 2.08 Å [WO₆ octahedron, uneven bonds, angles 79 to 103°]", "O1": "2 W at 2.02 Å and 1 Mg at 2.03 Å", "O2": "2 W at 1.96 Å (142° apart) and 1 Mg at 2.19 Å", "O3": "2 W at 1.86 and 2.08 Å and 1 Mg at 2.13 Å", "O4": "2 W at 1.95 and 1.96 Å (153° apart) and 2 Mg at 2.19 and 2.79 Å"}, "shortest_distances_of_other_pairs_Å": {"Mg–W": 3.01, "W–W": 3.66}, "lowest_mixture_of_other_formulas": [{"formula": "MgWO4", "space_group": "P2/c", "share_of_atoms": 0.667, "formation_energy_eV_per_atom": -2.603, "structure_is_from": "the Materials Project"}, {"formula": "WO2", "space_group": "P4_2/mnm", "share_of_atoms": 0.333, "formation_energy_eV_per_atom": -1.988, "structure_is_from": "the Materials Project"}], "energy_above_that_mixture_meV_per_atom": 133}, "structure": {"cell": {"a": 7.517, "b": 5.439, "c": 5.093}, "sites": [["Mg", "2a", 0, 0.1779, 0], ["W", "4b", 0.2463, 0.7412, 0.0185], ["O", "2a", 0, 0.2707, 0.387], ["O", "2a", 0, 0.7946, 0.1304], ["O", "4b", 0.1824, 0.4463, 0.8584], ["O", "4b", 0.1914, 0.9839, 0.7499]], "relaxed_in": "r²SCAN+U (U = 3 eV on W)", "before_relaxation": {"source": "a calculated one from the Alexandria database", "space_group": "Pmn2_1", "cell": {"a": 7.633, "b": 5.566, "c": 5.174}, "sites": [["Mg", "2a", 0, 0.1824, 0], ["W", "4b", 0.246, 0.742, 0.0215], ["O", "2a", 0, 0.2661, 0.3836], ["O", "2a", 0, 0.7924, 0.1444], ["O", "4b", 0.1817, 0.4483, 0.8547], ["O", "4b", 0.1866, 0.9893, 0.7612]]}}, "notes_on_the_results": {"notes": ["One compound that might be among its lowest competing phases, W₈O₂₁ (from the Materials Project, space group Pbam, with 116 atoms in its primitive cell), went uncalculated, so the energy above the hull may be too low.", "Against the structure on which the magnetic orders were first compared, the lowest one's relaxation strains the crystal by up to 1.4% and shifts atoms by up to 0.07 Å.", "Occupations of the d shells' natural orbitals, out of 1 for each spin, with U = 3 eV on W: W, majority 0.93, 0.39, 0.36, 0.33, 0.28 and minority 0.36, 0.34, 0.27, 0.25, 0.22.", "The electrons with a U may settle in several states, and this is the lowest that a search found in this cell.", "The band gap is indirect, from the zone-boundary point k = (0.5, 0.5, 0) to a point near k = (0.08, 0.21, 0). The least direct gap lies at a point near k = (0.37, 0.39, 0). Here k is in the reciprocal axes of the conventional cell."]}, "run_times": {"relaxation_and_ground_state": ["The learned potential PET-MAD, first guess at the structure, which DFT may not use (18 atoms): 15 s on 4 vCPUs (Intel Xeon).", "r²SCAN+U single point, 9 runs (18 atoms): from 11 s (24 k-points, spin-polarised, light settings) to 34 s (54 k-points, spin-polarised) on 4 vCPUs (AMD EPYC), summing to 3.6 min.", "r²SCAN+U single point, 19 runs (spin-polarised): from 13 s (18 atoms, 144 k-points, light settings) to 44 s (36 atoms, 96 k-points) on 16 vCPUs (AMD EPYC), summing to 7.8 min.", "r²SCAN+U search for the lowest filling of the orbitals, 2 runs (18 atoms, 18 k-points, spin-polarised, light settings): 35 s to 3.9 min each on 4 vCPUs (AMD EPYC).", "r²SCAN+U relaxation, 6 runs (spin-polarised): from 42 s (18 atoms, 200 k-points, 8 steps) to 2.4 min (18 atoms, 200 k-points, 11 steps) on 16 vCPUs (AMD EPYC), summing to 7.5 min.", "r²SCAN+U single point with band energies, 5 runs (18 atoms, 200 k-points, spin-polarised): from 24 s (bands at 20 k-points) to 48 s (bands at 191 k-points) on 16 vCPUs (AMD EPYC), summing to 2.5 min.", "r²SCAN+U+SOC single point with band energies, 2 runs (18 atoms, 72 k-points): 2.7 min (bands at 18 k-points) and 8.0 min (with a search for the band edges over many further k-points) on 16 vCPUs (AMD EPYC).", "Together these used 8.1 vCPU-hours."]}}